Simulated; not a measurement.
{"formula": "V2IBr5", "space_group": "P1", "property": "refractive index and optical absorption", "method": {"name": "r²SCAN+U+rVV10 by independent particles, moved to HSE06's gap, without excitons, local fields, phonons or spin–orbit coupling", "program": "dft", "known_error": "We have no test on magnets, and in our tests on 54 other crystals with direct gaps over 1.2 eV, it missed the refractive index measured below the gap by 3% on average."}, "notes": ["In a magnet one shift for all transitions is crude, and those within an ion's own shell, which colour many such crystals, are missing. Local fields would lower the index and the absorption most for light polarised perpendicular to its chains. If p, d or f levels of I form a band edge, spin–orbit coupling mixes them, which can brighten a weak or forbidden transition, though not one that parity forbids.", "Spin–orbit coupling, which is left out, narrows the band gap by an estimated 0.08 eV, and may move the onsets by as much.", "HSE06 can hold up moments and open a false gap in a compound that is really a metal, as many with one d electron or a mixed valence are.", "The onsets share the error of HSE06's gap. In our tests on 44 magnetic insulators of 3d metals, HSE06 missed the measured gap, mostly an edge of absorption, by 0.7 eV on average, and was usually too wide.", "The remaining notes are on the crystal's structure and ground state.", "In our tests on five chlorides and bromides, the gap in r²SCAN with a U was up to 1.5 eV too narrow.", "r²SCAN+U+rVV10 can choose the wrong magnetic order, or give one to a crystal that really has none.", "With a U, an order of the d orbitals can distort a crystal far more than it really does."], "values": {"refractive_index_at_long_wavelengths": 2.16, "electronic_permittivity": 4.66, "refractive_index_at_589_nm": 2.38, "refractive_index_at_589_nm_by_polarisation": {"at 30° from c": 2.23, "at 27° from b": 2.31, "at 42° from a": 2.6}, "birefringence_at_long_wavelengths": 0.21, "birefringence_at_589_nm": 0.379, "abbe_number": null, "onset_of_direct_absorption_at_1_per_μm_eV": 2.28, "onset_above_band_gap_eV": 0.04, "onset_of_direct_absorption_at_10_per_μm_eV": 3.0, "direct_absorption_at_589_nm_per_μm": 0, "efficiency_of_an_ideal_solar_cell_0.5_μm_thick_by_direct_absorption_percent": 16.4}, "structure": {"cell": {"a": 6.264, "b": 6.576, "c": 6.584, "alpha": 118.43, "beta": 90.86, "gamma": 90.09}, "sites": [["V", "1a", 0, 0, 0], ["V", "1a", 0.4955, 0.9993, 0.0002], ["I", "1a", 0.7441, 0.3336, 0.333], ["Br", "1a", 0.243, 0.9877, 0.3003], ["Br", "1a", 0.2477, 0.2998, 0.9892], ["Br", "1a", 0.2516, 0.6976, 0.698], ["Br", "1a", 0.747, 0.7007, 0.0082], ["Br", "1a", 0.7521, 0.0084, 0.701]], "relaxed_in": "r²SCAN+U+rVV10 (U = 1 eV on V)", "starting_structure": "a calculated one from the Open Quantum Materials Database"}, "ground_state": {"method": "r²SCAN+U+rVV10", "program": "dft", "energy_above_hull_meV_per_atom": 41, "magnetic_order": "antiferromagnetic"}, "notes_on_the_results": {"notes": ["Every transition is moved up by 1.00 eV, which makes the least direct gap 2.28 eV, as in HSE06. The band gap in HSE06 is 2.24 eV, and without phonons nothing is absorbed between the two.", "The transition across r²SCAN+U+rVV10's least direct gap is weak: its Kane energy 2|p|²/m is 0.04 eV, as a mean over polarisations. That is summed over the 2 transitions within about 0.03 eV of the lowest. No transition at that point up to 3.0 eV higher has a mean Kane energy of 1 eV.", "The polarisations' onsets lie close together: their spread, from where one reaches 1 per μm to where all do, is 0.04 eV.", "Up to 9 eV, the mean ε₂, smoothed by 0.1 eV, has peaks of 1.5 at 2.5 eV, 1.6 at 3.1 eV, 5.3 at 4.8 eV and 4.9 at 5.7 eV.", "The mean index rises by 0.0382 from 656 to 486 nm, for an Abbe number of 36.2, which doesn't count, since the crystal absorbs at or near those wavelengths.", "The mean indices, the absorption, its onsets and the efficiency are from n and k averaged over the three principal polarisations, whose permittivities are the eigenvalues of the complex tensor. The electronic permittivity is the mean of those eigenvalues in the static limit, and so needn't be the mean index squared.", "Sunlight (AM1.5G) offers 9.9 mA/cm² above the band gap of 2.24 eV, of which a film 500 nm thick on a mirror, with no reflection at its front, absorbs 9.2. With only the radiative loss of a perfect absorber with that gap, a film's efficiency would be 16.4%.", "The remaining notes are on the crystal's structure and ground state.", "The crystal's structure is within 0.1 Å of space group Cm.", "The crystal's relaxation began in space group Amm2 with 8 atoms in the primitive cell, and didn't keep that symmetry."]}, "run_times": {"this_property": ["HSE06 single point with band energies (16 atoms, 18 k-points, bands at 8 k-points, spin-polarised): 54 s on 16 vCPUs (AMD EPYC).", "r²SCAN+U+rVV10 single point with independent-particle optics (16 atoms, 90 k-points, 45-point k-mesh for the optics, 182 bands, k·p interpolation between the k-points, spin-polarised): 76 s on 16 vCPUs (AMD EPYC).", "r²SCAN+U+rVV10 single point with independent-particle optics (16 atoms, 90 k-points, 1 k-point for the optics, 46 empty bands, spin-polarised): 69 s on 16 vCPUs (AMD EPYC).", "Together these used 53 vCPU-minutes."]}}